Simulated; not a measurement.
{"material": "amorphous Ge₀.₉Tb₀.₁O₁.₉₅ on GaN", "family": "amorphous insulators on GaN and silicon carbide", "design": {"channel": "GaN", "host": "Ge", "guest": "Tb", "share": 0.1, "nitrogen": 0}, "what": "one periodic stack of amorphous Ge₀.₉Tb₀.₁O₁.₉₅ and GaN(0001), with two interfaces", "formula": "Ga120Tb4Ge36H18N120O87", "method": "Quenched from the melt with the learned potential PET-MAD, and partly relaxed in r²SCAN (our DFT code) with the channel's inner planes held. The barriers use this stack's line-up, HSE06 edges for the channel, and dielectric-dependent PBE0 edges for the vibrating glass. The channel is two mirrored halves, whose backs are capped with hydrogen and face each other across a gap.", "check_against_measurements": {"summary": "Barriers for holes were compared with 18 photoemission values from three groups, mostly of simple oxides on GaN. A change of insulator within one group's values was 0.63 eV off, against 1.03 eV for predicting no change, but among the metal oxides alone it was hardly better than predicting no change. Barriers for electrons failed the same check (1.6 eV off, no better than no change), and oxynitrides, the interface's own dipole and the other properties are unchecked.", "properties": {"barrier for holes": {"bar": "missed, with an error in a change of 0.63 eV, where 0.5 was allowed and predicting no change gives 1.03", "least_change_taken_as_resolved": "0.65 eV"}}, "failed": {"barrier for electrons": "an error in a change of 1.63 eV, against a bar of 0.50 and 1.60 for predicting no change"}}, "known_limit": "Against 12 measured cases on GaN and SiC, ten of this method's conduction edges were within about 0.8 eV, as often high as low. MgO's was about 3 eV too low, and that of an oxide of Al and Ti 1.5 eV too high. So a change in the barrier for electrons between insulators was no better than predicting none. Where our DFT code holds a lanthanide's 4f shell in the core, it uses pslibrary's PAW files with an added f projector. That projector was set by agreement with VASP, so a repeat in VASP isn't wholly independent.", "caveats": ["The learned potential treated Tb as Y. DFT has Tb with its 4f shell in the core, so the edges leave out any 4f levels.", "By our own rule, a cell is partly crystallised if its cations' strongest Bragg peak is over half a perfect crystal's. Glassy ones have 0.15 to 0.4 of it, and some lie between.", "The hybrid's gaps of these glasses can miss those of real films by about 2 eV either way. Silica's is 9.9 eV against a measured 8.9 (Afanas'ev and Stesmans, 2000), and MgO's barriers on GaN are 2.3 eV for holes and 0.1 for electrons, against a measured 1.2 and 2.8 (Supardan and colleagues, 2019)."], "quench_ps": 14.1, "partly_crystallised": false, "strongest_bragg_peak_of_the_cations": 0.189, "barriers_ev": {"electrons": 1.401, "holes": 1.917}, "r2scan_gap_at_one_k_point_ev": 2.4, "largest_force_left_ev_angstrom": 0.077, "structure_from_learned_potential": {"lattice_angstrom": [[9.567, 5.524, 0.0], [-9.567, 5.524, 0.0], [0.0, 0.0, 48.605]], "sites_fractional": [["Ga", 0.0032, 0.5009, 0.5788], ["Ga", 0.1679, 0.8331, 0.5707], ["Ga", 0.0039, 0.0028, 0.5783], ["Ga", 0.1683, 0.3375, 0.5796], ["Ga", 0.3418, 0.6689, 0.5782], ["Ga", 0.3373, 0.1701, 0.5793], ["Ga", 0.5024, 0.5016, 0.577], ["Ga", 0.6732, 0.8358, 0.5794], ["Ga", 0.5018, 0.0017, 0.5713], ["Ga", 0.6668, 0.3344, 0.578], ["Ga", 0.8375, 0.6696, 0.5746], ["Ga", 0.8364, 0.1686, 0.5777], ["N", 0.1737, 0.6685, 0.5643], ["N", 0.3343, 0.9999, 0.563], ["N", 0.1703, 0.1705, 0.5656], ["N", 0.3349, 0.5005, 0.5643], ["N", 0.5071, 0.8376, 0.5641], ["N", 0.5017, 0.3337, 0.5635], ["N", 0.6689, 0.6706, 0.5634], ["N", 0.8376, 0.0034, 0.5644], ["N", 0.6679, 0.1692, 0.5642], ["N", 0.8374, 0.4992, 0.5639], ["N", 0.0042, 0.8367, 0.5628], ["N", 0.0016, 0.335, 0.5644], ["Ga", 0.1675, 0.6648, 0.5236], ["Ga", 0.3337, 0.0018, 0.5225], ["Ga", 0.1673, 0.1678, 0.5251], ["Ga", 0.3332, 0.4989, 0.5244], ["Ga", 0.5013, 0.8323, 0.5236], ["Ga", 0.5003, 0.3335, 0.5241], ["Ga", 0.6659, 0.667, 0.5239], ["Ga", 0.8337, 0.0002, 0.5245], ["Ga", 0.6687, 0.1691, 0.5235], ["Ga", 0.834, 0.4991, 0.5241], ["Ga", 0.999, 0.8342, 0.5227], ["Ga", 0.0008, 0.3336, 0.5245], ["N", 0.0, 0.5, 0.5107], ["N", 0.1667, 0.8333, 0.5107], ["N", 0.0, 0.0, 0.5107], ["N", 0.1667, 0.3333, 0.5107], ["N", 0.3333, 0.6667, 0.5107], ["N", 0.3333, 0.1667, 0.5107], ["N", 0.5, 0.5, 0.5107], ["N", 0.6667, 0.8333, 0.5107], ["N", 0.5, 0.0, 0.5107], ["N", 0.6667, 0.3333, 0.5107], ["N", 0.8333, 0.6667, 0.5107], ["N", 0.8333, 0.1667, 0.5107], ["Ga", 0.0, 0.5, 0.4704], ["Ga", 0.1667, 0.8333, 0.4704], ["Ga", 0.0, 0.0, 0.4704], ["Ga", 0.1667, 0.3333, 0.4704], ["Ga", 0.3333, 0.6667, 0.4704], ["Ga", 0.3333, 0.1667, 0.4704], ["Ga", 0.5, 0.5, 0.4704], ["Ga", 0.6667, 0.8333, 0.4704], ["Ga", 0.5, 0.0, 0.4704], ["Ga", 0.6667, 0.3333, 0.4704], ["Ga", 0.8333, 0.6667, 0.4704], ["Ga", 0.8333, 0.1667, 0.4704], ["N", 0.1667, 0.6667, 0.4572], ["N", 0.3333, 1.0, 0.4572], ["N", 0.1667, 0.1667, 0.4572], ["N", 0.3333, 0.5, 0.4572], ["N", 0.5, 0.8333, 0.4572], ["N", 0.5, 0.3333, 0.4572], ["N", 0.6667, 0.6667, 0.4572], ["N", 0.8333, 1.0, 0.4572], ["N", 0.6667, 0.1667, 0.4572], ["N", 0.8333, 0.5, 0.4572], ["N", 0.0, 0.8333, 0.4572], ["N", 1.0, 0.3333, 0.4572], ["Ga", 0.1667, 0.6667, 0.417], ["Ga", 0.3333, 1.0, 0.417], ["Ga", 0.1667, 0.1667, 0.417], ["Ga", 0.3333, 0.5, 0.417], ["Ga", 0.5, 0.8333, 0.417], ["Ga", 0.5, 0.3333, 0.417], ["Ga", 0.6667, 0.6667, 0.417], ["Ga", 0.8333, 1.0, 0.417], ["Ga", 0.6667, 0.1667, 0.417], ["Ga", 0.8333, 0.5, 0.417], ["Ga", 0.0, 0.8333, 0.417], ["Ga", 1.0, 0.3333, 0.417], ["N", 0.0, 0.5, 0.4038], ["N", 0.1667, 0.8333, 0.4038], ["N", 0.0, 0.0, 0.4038], ["N", 0.1667, 0.3333, 0.4038], ["N", 0.3333, 0.6667, 0.4038], ["N", 0.3333, 0.1667, 0.4038], ["N", 0.5, 0.5, 0.4038], ["N", 0.6667, 0.8333, 0.4038], ["N", 0.5, 0.0, 0.4038], ["N", 0.6667, 0.3333, 0.4038], ["N", 0.8333, 0.6667, 0.4038], ["N", 0.8333, 0.1667, 0.4038], ["Ga", 0.0, 0.5, 0.3635], ["Ga", 0.1667, 0.8333, 0.3635], ["Ga", 0.0, 0.0, 0.3635], ["Ga", 0.1667, 0.3333, 0.3635], ["Ga", 0.3333, 0.6667, 0.3635], ["Ga", 0.3333, 0.1667, 0.3635], ["Ga", 0.5, 0.5, 0.3635], ["Ga", 0.6667, 0.8333, 0.3635], ["Ga", 0.5, 0.0, 0.3635], ["Ga", 0.6667, 0.3333, 0.3635], ["Ga", 0.8333, 0.6667, 0.3635], ["Ga", 0.8333, 0.1667, 0.3635], ["N", 0.1667, 0.6667, 0.3504], ["N", 0.3333, 1.0, 0.3504], ["N", 0.1667, 0.1667, 0.3504], ["N", 0.3333, 0.5, 0.3504], ["N", 0.5, 0.8333, 0.3504], ["N", 0.5, 0.3333, 0.3504], ["N", 0.6667, 0.6667, 0.3504], ["N", 0.8333, 1.0, 0.3504], ["N", 0.6667, 0.1667, 0.3504], ["N", 0.8333, 0.5, 0.3504], ["N", 0.0, 0.8333, 0.3504], ["N", 1.0, 0.3333, 0.3504], ["H", 0.3333, 1.0, 0.3294], ["H", 0.1667, 0.1667, 0.3294], ["H", 0.3333, 0.5, 0.3294], ["H", 0.5, 0.8333, 0.3294], ["H", 0.6667, 0.6667, 0.3294], ["H", 0.6667, 0.1667, 0.3294], ["H", 0.8333, 0.5, 0.3294], ["H", 0.0, 0.8333, 0.3294], ["H", 1.0, 0.3333, 0.3294], ["Ga", 0.9952, 0.4972, 0.9961], ["Ga", 0.1691, 0.8341, 0.9999], ["Ga", 0.9984, 0.0003, 0.0025], ["Ga", 0.1695, 0.3379, 0.9996], ["Ga", 0.3294, 0.6645, 0.9991], ["Ga", 0.3304, 0.1645, 0.0009], ["Ga", 0.504, 0.5039, 0.0001], ["Ga", 0.6638, 0.8321, 0.0034], ["Ga", 0.501, 0.9987, 0.999], ["Ga", 0.6559, 0.326, 0.9999], ["Ga", 0.8388, 0.6674, 0.0013], ["Ga", 0.833, 0.1684, 0.0012], ["N", 0.1593, 0.6605, 0.0124], ["N", 0.3374, 0.0022, 0.0136], ["N", 0.1636, 0.1687, 0.0136], ["N", 0.336, 0.4996, 0.0134], ["N", 0.4963, 0.8311, 0.0132], ["N", 0.4943, 0.3338, 0.0136], ["N", 0.6724, 0.6694, 0.0141], ["N", 0.8315, 0.9997, 0.0141], ["N", 0.6666, 0.166, 0.0138], ["N", 0.8283, 0.4928, 0.012], ["N", 0.0053, 0.8386, 0.0141], ["N", 0.0016, 0.3361, 0.0122], ["Ga", 0.1651, 0.6649, 0.0525], ["Ga", 0.3343, 0.0004, 0.0533], ["Ga", 0.1669, 0.1679, 0.0536], ["Ga", 0.3338, 0.4998, 0.0532], ["Ga", 0.4983, 0.8331, 0.0534], ["Ga", 0.4993, 0.3335, 0.0534], ["Ga", 0.6674, 0.6663, 0.054], ["Ga", 0.8334, 0.0005, 0.0542], ["Ga", 0.6662, 0.1664, 0.0534], ["Ga", 0.8333, 0.4979, 0.0526], ["Ga", 0.0016, 0.8342, 0.0539], ["Ga", 0.001, 0.3349, 0.0527], ["N", 0.0, 0.5, 0.0666], ["N", 0.1667, 0.8333, 0.0666], ["N", 0.0, 0.0, 0.0666], ["N", 0.1667, 0.3333, 0.0666], ["N", 0.3333, 0.6667, 0.0666], ["N", 0.3333, 0.1667, 0.0666], ["N", 0.5, 0.5, 0.0666], ["N", 0.6667, 0.8333, 0.0666], ["N", 0.5, 0.0, 0.0666], ["N", 0.6667, 0.3333, 0.0666], ["N", 0.8333, 0.6667, 0.0666], ["N", 0.8333, 0.1667, 0.0666], ["Ga", 0.0, 0.5, 0.1069], ["Ga", 0.1667, 0.8333, 0.1069], ["Ga", 0.0, 0.0, 0.1069], ["Ga", 0.1667, 0.3333, 0.1069], ["Ga", 0.3333, 0.6667, 0.1069], ["Ga", 0.3333, 0.1667, 0.1069], ["Ga", 0.5, 0.5, 0.1069], ["Ga", 0.6667, 0.8333, 0.1069], ["Ga", 0.5, 0.0, 0.1069], ["Ga", 0.6667, 0.3333, 0.1069], ["Ga", 0.8333, 0.6667, 0.1069], ["Ga", 0.8333, 0.1667, 0.1069], ["N", 0.1667, 0.6667, 0.12], ["N", 0.3333, 1.0, 0.12], ["N", 0.1667, 0.1667, 0.12], ["N", 0.3333, 0.5, 0.12], ["N", 0.5, 0.8333, 0.12], ["N", 0.5, 0.3333, 0.12], ["N", 0.6667, 0.6667, 0.12], ["N", 0.8333, 1.0, 0.12], ["N", 0.6667, 0.1667, 0.12], ["N", 0.8333, 0.5, 0.12], ["N", 0.0, 0.8333, 0.12], ["N", 1.0, 0.3333, 0.12], ["Ga", 0.1667, 0.6667, 0.1603], ["Ga", 0.3333, 1.0, 0.1603], ["Ga", 0.1667, 0.1667, 0.1603], ["Ga", 0.3333, 0.5, 0.1603], ["Ga", 0.5, 0.8333, 0.1603], ["Ga", 0.5, 0.3333, 0.1603], ["Ga", 0.6667, 0.6667, 0.1603], ["Ga", 0.8333, 1.0, 0.1603], ["Ga", 0.6667, 0.1667, 0.1603], ["Ga", 0.8333, 0.5, 0.1603], ["Ga", 0.0, 0.8333, 0.1603], ["Ga", 1.0, 0.3333, 0.1603], ["N", 0.0, 0.5, 0.1735], ["N", 0.1667, 0.8333, 0.1735], ["N", 0.0, 0.0, 0.1735], ["N", 0.1667, 0.3333, 0.1735], ["N", 0.3333, 0.6667, 0.1735], ["N", 0.3333, 0.1667, 0.1735], ["N", 0.5, 0.5, 0.1735], ["N", 0.6667, 0.8333, 0.1735], ["N", 0.5, 0.0, 0.1735], ["N", 0.6667, 0.3333, 0.1735], ["N", 0.8333, 0.6667, 0.1735], ["N", 0.8333, 0.1667, 0.1735], ["Ga", 0.0, 0.5, 0.2137], ["Ga", 0.1667, 0.8333, 0.2137], ["Ga", 0.0, 0.0, 0.2137], ["Ga", 0.1667, 0.3333, 0.2137], ["Ga", 0.3333, 0.6667, 0.2137], ["Ga", 0.3333, 0.1667, 0.2137], ["Ga", 0.5, 0.5, 0.2137], ["Ga", 0.6667, 0.8333, 0.2137], ["Ga", 0.5, 0.0, 0.2137], ["Ga", 0.6667, 0.3333, 0.2137], ["Ga", 0.8333, 0.6667, 0.2137], ["Ga", 0.8333, 0.1667, 0.2137], ["N", 0.1667, 0.6667, 0.2269], ["N", 0.3333, 1.0, 0.2269], ["N", 0.1667, 0.1667, 0.2269], ["N", 0.3333, 0.5, 0.2269], ["N", 0.5, 0.8333, 0.2269], ["N", 0.5, 0.3333, 0.2269], ["N", 0.6667, 0.6667, 0.2269], ["N", 0.8333, 1.0, 0.2269], ["N", 0.6667, 0.1667, 0.2269], ["N", 0.8333, 0.5, 0.2269], ["N", 0.0, 0.8333, 0.2269], ["N", 1.0, 0.3333, 0.2269], ["H", 0.3333, 1.0, 0.2479], ["H", 0.1667, 0.1667, 0.2479], ["H", 0.3333, 0.5, 0.2479], ["H", 0.5, 0.8333, 0.2479], ["H", 0.6667, 0.6667, 0.2479], ["H", 0.6667, 0.1667, 0.2479], ["H", 0.8333, 0.5, 0.2479], ["H", 0.0, 0.8333, 0.2479], ["H", 1.0, 0.3333, 0.2479], ["Ge", 0.3219, 0.3349, 0.7044], ["O", 0.304, 0.7907, 0.7171], ["Tb", 0.2273, 0.5364, 0.9295], ["O", 0.5873, 0.9733, 0.7113], ["O", 0.7039, 0.3993, 0.709], ["O", 0.5266, 0.4971, 0.8655], ["O", 0.8858, 0.3752, 0.7529], ["O", 0.0996, 0.5293, 0.8522], ["O", 0.7979, 0.9966, 0.914], ["O", 0.7194, 0.2433, 0.9217], ["O", 0.3228, 0.4254, 0.9031], ["O", 0.4084, 0.6843, 0.6126], ["Ge", 0.4509, 0.342, 0.8461], ["O", 0.3475, 0.2133, 0.8704], ["O", 0.1849, 0.9814, 0.8261], ["Ge", 0.261, 0.9009, 0.9337], ["Ge", 0.6717, 0.5001, 0.7322], ["Ge", 0.8199, 0.0051, 0.9491], ["O", 0.8005, 0.6314, 0.7554], ["Ge", 0.929, 0.7109, 0.9332], ["O", 0.6745, 0.3571, 0.616], ["O", 0.1778, 0.1157, 0.7751], ["O", 0.3408, 0.6068, 0.8199], ["O", 0.9414, 0.8502, 0.7904], ["O", 0.7037, 0.6497, 0.7104], ["Ge", 0.2381, 0.2567, 0.8886], ["O", 0.4741, 0.4419, 0.7287], ["Ge", 0.3796, 0.8157, 0.8835], ["O", 0.1699, 0.5696, 0.7524], ["O", 0.2698, 0.1167, 0.9646], ["O", 0.5912, 0.3414, 0.8311], ["O", 0.0888, 0.8536, 0.9219], ["Ge", 0.1357, 0.6802, 0.7301], ["Ge", 0.0905, 0.1225, 0.7454], ["O", 0.5939, 0.2872, 0.9643], ["O", 0.2094, 0.1713, 0.7186], ["Ge", 0.4632, 0.8542, 0.7342], ["O", 0.5235, 0.6576, 0.6688], ["O", 0.9958, 0.4604, 0.9569], ["O", 0.5143, 0.6698, 0.9192], ["Ge", 0.4241, 0.7043, 0.648], ["O", 0.9554, 0.9505, 0.7384], ["O", 0.0934, 0.792, 0.7484], ["O", 0.3621, 0.1406, 0.6138], ["Ge", 0.7654, 0.4861, 0.8345], ["O", 0.2395, 0.8337, 0.9662], ["O", 0.8345, 0.976, 0.8603], ["Ge", 0.9407, 0.7993, 0.7548], ["O", 0.1132, 0.2511, 0.866], ["O", 0.0701, 0.413, 0.7999], ["O", 0.6496, 0.9156, 0.8076], ["Ge", 0.9615, 0.1412, 0.8482], ["O", 0.5693, 0.5345, 0.964], ["Ge", 0.2758, 0.8883, 0.8269], ["O", 0.0185, 0.5768, 0.7059], ["O", 0.0304, 0.2443, 0.7486], ["Ge", 0.3871, 0.5401, 0.7401], ["O", 0.5303, 0.4963, 0.6139], ["Ge", 0.8759, 0.4009, 0.9286], ["Tb", 0.8665, 0.3657, 0.7034], ["Ge", 0.57, 0.0011, 0.7947], ["O", 0.9943, 0.398, 0.9028], ["O", 0.6666, 0.5012, 0.6598], ["O", 0.8095, 0.6555, 0.8379], ["O", 0.7253, 0.1671, 0.6719], ["Ge", 0.0514, 0.3986, 0.7642], ["O", 0.3455, 0.6426, 0.8794], ["Ge", 0.1564, 0.1611, 0.9497], ["O", 0.7898, 0.7399, 0.9244], ["O", 0.84, 0.4574, 0.8047], ["O", 0.8076, 0.1823, 0.6141], ["O", 0.6246, 0.7496, 0.8695], ["Ge", 0.0845, 0.0095, 0.8026], ["O", 0.984, 0.0172, 0.9613], ["Ge", 0.5498, 0.0182, 0.6788], ["O", 0.9247, 0.687, 0.9682], ["Tb", 0.4712, 0.2525, 0.6483], ["O", 0.1783, 0.7279, 0.8095], ["O", 0.8368, 0.1538, 0.9633], ["O", 0.7006, 0.8529, 0.6163], ["O", 0.2634, 0.4531, 0.7139], ["O", 0.4991, 0.7173, 0.7406], ["O", 0.2897, 0.7756, 0.9154], ["Ge", 0.1213, 0.463, 0.6363], ["O", 0.4061, 0.0631, 0.9229], ["Ge", 0.9483, 0.3979, 0.8671], ["O", 0.0016, 0.9726, 0.6149], ["O", 0.1602, 0.3531, 0.617], ["Ge", 0.8533, 0.1816, 0.6477], ["O", 0.9834, 0.3496, 0.6603], ["O", 0.3391, 0.3472, 0.8212], ["O", 0.5792, 0.6057, 0.8013], ["Ge", 0.5659, 0.1498, 0.9428], ["O", 0.8425, 0.6665, 0.6121], ["O", 0.6238, 0.3735, 0.761], ["Ge", 0.677, 0.6534, 0.6758], ["O", 0.8864, 0.051, 0.6571], ["O", 0.175, 0.321, 0.9604], ["Ge", 0.854, 0.9091, 0.6354], ["Ge", 0.4746, 0.5939, 0.8851], ["O", 0.0475, 0.5362, 0.615], ["O", 0.3581, 0.3261, 0.6715], ["Ge", 0.4032, 0.5068, 0.8031], ["Ge", 0.6975, 0.9149, 0.8847], ["O", 0.4632, 0.9284, 0.7653], ["O", 0.3336, 0.627, 0.9637], ["O", 0.8283, 0.788, 0.661], ["O", 0.5453, 0.0072, 0.9621], ["O", 0.8711, 0.549, 0.9175], ["Tb", 0.7338, 0.7863, 0.8224], ["O", 0.3156, 0.4549, 0.7712], ["O", 0.6935, 0.1742, 0.7869], ["O", 0.2815, 0.8572, 0.8621], ["O", 0.4459, 0.0038, 0.8172], ["O", 0.8772, 0.2376, 0.8495], ["Ge", 0.1676, 0.569, 0.819], ["Ge", 0.6344, 0.6773, 0.9432], ["O", 0.6919, 0.8387, 0.9637], ["O", 0.2492, 0.5871, 0.6582], ["O", 0.1428, 0.1379, 0.9144], ["O", 0.4542, 0.0988, 0.6765], ["O", 0.557, 0.9478, 0.8856], ["Ge", 0.6945, 0.523, 0.6242], ["Ge", 0.7459, 0.345, 0.7774], ["O", 0.491, 0.8839, 0.6543], ["O", 0.9896, 0.0825, 0.8171], ["O", 0.8167, 0.437, 0.8651]]}, "structure_after_r2scan": {"lattice_angstrom": [[9.567, 5.524, 0.0], [-9.567, 5.524, 0.0], [0.0, 0.0, 48.605]], "sites_fractional": [["Ga", 0.0017, 0.5006, 0.5786], ["Ga", 0.1675, 0.8331, 0.5713], ["Ga", 0.0024, 0.0022, 0.5787], ["Ga", 0.1664, 0.3369, 0.5797], ["Ga", 0.3406, 0.6683, 0.5779], ["Ga", 0.3371, 0.1696, 0.5792], ["Ga", 0.5009, 0.5014, 0.5768], ["Ga", 0.6725, 0.8358, 0.5792], ["Ga", 0.5014, 0.0021, 0.5717], ["Ga", 0.6661, 0.3344, 0.578], ["Ga", 0.8362, 0.6691, 0.5751], ["Ga", 0.8348, 0.1684, 0.5775], ["N", 0.1723, 0.6681, 0.5644], ["N", 0.3337, 0.9996, 0.563], ["N", 0.1691, 0.17, 0.5659], ["N", 0.3333, 0.4996, 0.5642], ["N", 0.5062, 0.8373, 0.5642], ["N", 0.5012, 0.3336, 0.5635], ["N", 0.6682, 0.6704, 0.5634], ["N", 0.8368, 0.0033, 0.5644], ["N", 0.6671, 0.1696, 0.564], ["N", 0.8364, 0.4996, 0.564], ["N", 0.0033, 0.8364, 0.5632], ["N", 0.0002, 0.3347, 0.5643], ["Ga", 0.1672, 0.665, 0.5237], ["Ga", 0.3335, 0.0016, 0.5226], ["Ga", 0.167, 0.1679, 0.5253], ["Ga", 0.3329, 0.4986, 0.5243], ["Ga", 0.5014, 0.8325, 0.5237], ["Ga", 0.5002, 0.3335, 0.5241], ["Ga", 0.666, 0.6671, 0.5239], ["Ga", 0.8337, 0.0003, 0.5245], ["Ga", 0.6684, 0.169, 0.5235], ["Ga", 0.8337, 0.4993, 0.5241], ["Ga", 0.9989, 0.8342, 0.523], ["Ga", 0.0006, 0.3335, 0.5245], ["N", 0.0, 0.5, 0.5107], ["N", 0.1667, 0.8333, 0.5107], ["N", 0.0, 0.0, 0.5107], ["N", 0.1667, 0.3333, 0.5107], ["N", 0.3333, 0.6667, 0.5107], ["N", 0.3333, 0.1667, 0.5107], ["N", 0.5, 0.5, 0.5107], ["N", 0.6667, 0.8333, 0.5107], ["N", 0.5, 0.0, 0.5107], ["N", 0.6667, 0.3333, 0.5107], ["N", 0.8333, 0.6667, 0.5107], ["N", 0.8333, 0.1667, 0.5107], ["Ga", 0.0, 0.5, 0.4704], ["Ga", 0.1667, 0.8333, 0.4704], ["Ga", 0.0, 0.0, 0.4704], ["Ga", 0.1667, 0.3333, 0.4704], ["Ga", 0.3333, 0.6667, 0.4704], ["Ga", 0.3333, 0.1667, 0.4704], ["Ga", 0.5, 0.5, 0.4704], ["Ga", 0.6667, 0.8333, 0.4704], ["Ga", 0.5, 0.0, 0.4704], ["Ga", 0.6667, 0.3333, 0.4704], ["Ga", 0.8333, 0.6667, 0.4704], ["Ga", 0.8333, 0.1667, 0.4704], ["N", 0.1667, 0.6667, 0.4572], ["N", 0.3333, 1.0, 0.4572], ["N", 0.1667, 0.1667, 0.4572], ["N", 0.3333, 0.5, 0.4572], ["N", 0.5, 0.8333, 0.4572], ["N", 0.5, 0.3333, 0.4572], ["N", 0.6667, 0.6667, 0.4572], ["N", 0.8333, 1.0, 0.4572], ["N", 0.6667, 0.1667, 0.4572], ["N", 0.8333, 0.5, 0.4572], ["N", 0.0, 0.8333, 0.4572], ["N", 1.0, 0.3333, 0.4572], ["Ga", 0.1667, 0.6667, 0.417], ["Ga", 0.3333, 1.0, 0.417], ["Ga", 0.1667, 0.1667, 0.417], ["Ga", 0.3333, 0.5, 0.417], ["Ga", 0.5, 0.8333, 0.417], ["Ga", 0.5, 0.3333, 0.417], ["Ga", 0.6667, 0.6667, 0.417], ["Ga", 0.8333, 1.0, 0.417], ["Ga", 0.6667, 0.1667, 0.417], ["Ga", 0.8333, 0.5, 0.417], ["Ga", 0.0, 0.8333, 0.417], ["Ga", 1.0, 0.3333, 0.417], ["N", 0.0, 0.5, 0.4038], ["N", 0.1667, 0.8333, 0.4038], ["N", 0.0, 0.0, 0.4038], ["N", 0.1667, 0.3333, 0.4038], ["N", 0.3333, 0.6667, 0.4038], ["N", 0.3333, 0.1667, 0.4038], ["N", 0.5, 0.5, 0.4038], ["N", 0.6667, 0.8333, 0.4038], ["N", 0.5, 0.0, 0.4038], ["N", 0.6667, 0.3333, 0.4038], ["N", 0.8333, 0.6667, 0.4038], ["N", 0.8333, 0.1667, 0.4038], ["Ga", 0.0, 0.5, 0.3635], ["Ga", 0.1667, 0.8333, 0.3635], ["Ga", 0.0, 0.0, 0.3635], ["Ga", 0.1667, 0.3333, 0.3635], ["Ga", 0.3333, 0.6667, 0.3635], ["Ga", 0.3333, 0.1667, 0.3635], ["Ga", 0.5, 0.5, 0.3635], ["Ga", 0.6667, 0.8333, 0.3635], ["Ga", 0.5, 0.0, 0.3635], ["Ga", 0.6667, 0.3333, 0.3635], ["Ga", 0.8333, 0.6667, 0.3635], ["Ga", 0.8333, 0.1667, 0.3635], ["N", 0.1667, 0.6667, 0.3504], ["N", 0.3333, 1.0, 0.3504], ["N", 0.1667, 0.1667, 0.3504], ["N", 0.3333, 0.5, 0.3504], ["N", 0.5, 0.8333, 0.3504], ["N", 0.5, 0.3333, 0.3504], ["N", 0.6667, 0.6667, 0.3504], ["N", 0.8333, 1.0, 0.3504], ["N", 0.6667, 0.1667, 0.3504], ["N", 0.8333, 0.5, 0.3504], ["N", 0.0, 0.8333, 0.3504], ["N", 1.0, 0.3333, 0.3504], ["H", 0.3333, 1.0, 0.3294], ["H", 0.1667, 0.1667, 0.3294], ["H", 0.3333, 0.5, 0.3294], ["H", 0.5, 0.8333, 0.3294], ["H", 0.6667, 0.6667, 0.3294], ["H", 0.6667, 0.1667, 0.3294], ["H", 0.8333, 0.5, 0.3294], ["H", 0.0, 0.8333, 0.3294], ["H", 1.0, 0.3333, 0.3294], ["Ga", 0.9934, 0.4957, 0.9961], ["Ga", 0.1682, 0.833, 0.0], ["Ga", 0.9963, 0.9983, 0.0024], ["Ga", 0.1683, 0.3365, 0.9995], ["Ga", 0.3275, 0.6628, 0.999], ["Ga", 0.3285, 0.1629, 0.0008], ["Ga", 0.5026, 0.5024, 0.0001], ["Ga", 0.6621, 0.8303, 0.0032], ["Ga", 0.5001, 0.9977, 0.9991], ["Ga", 0.6541, 0.3246, 0.9999], ["Ga", 0.8374, 0.6659, 0.0013], ["Ga", 0.8319, 0.1669, 0.0008], ["N", 0.158, 0.6594, 0.0124], ["N", 0.3364, 0.0011, 0.0136], ["N", 0.1616, 0.1669, 0.0136], ["N", 0.3347, 0.4981, 0.0134], ["N", 0.4951, 0.8297, 0.0131], ["N", 0.4928, 0.3324, 0.0136], ["N", 0.6711, 0.6682, 0.014], ["N", 0.8299, 0.9982, 0.0139], ["N", 0.666, 0.165, 0.0137], ["N", 0.827, 0.4916, 0.012], ["N", 0.004, 0.8372, 0.014], ["N", 0.0003, 0.3346, 0.012], ["Ga", 0.1649, 0.6647, 0.0526], ["Ga", 0.3342, 0.0003, 0.0533], ["Ga", 0.1666, 0.1677, 0.0536], ["Ga", 0.3336, 0.4996, 0.0531], ["Ga", 0.4981, 0.8329, 0.0534], ["Ga", 0.499, 0.3334, 0.0534], ["Ga", 0.6672, 0.6663, 0.054], ["Ga", 0.8331, 0.0004, 0.0541], ["Ga", 0.6662, 0.1664, 0.0533], ["Ga", 0.8331, 0.4978, 0.0527], ["Ga", 0.0014, 0.8341, 0.0539], ["Ga", 0.0007, 0.3346, 0.0526], ["N", 0.0, 0.5, 0.0666], ["N", 0.1667, 0.8333, 0.0666], ["N", 0.0, 0.0, 0.0666], ["N", 0.1667, 0.3333, 0.0666], ["N", 0.3333, 0.6667, 0.0666], ["N", 0.3333, 0.1667, 0.0666], ["N", 0.5, 0.5, 0.0666], ["N", 0.6667, 0.8333, 0.0666], ["N", 0.5, 0.0, 0.0666], ["N", 0.6667, 0.3333, 0.0666], ["N", 0.8333, 0.6667, 0.0666], ["N", 0.8333, 0.1667, 0.0666], ["Ga", 0.0, 0.5, 0.1069], ["Ga", 0.1667, 0.8333, 0.1069], ["Ga", 0.0, 0.0, 0.1069], ["Ga", 0.1667, 0.3333, 0.1069], ["Ga", 0.3333, 0.6667, 0.1069], ["Ga", 0.3333, 0.1667, 0.1069], ["Ga", 0.5, 0.5, 0.1069], ["Ga", 0.6667, 0.8333, 0.1069], ["Ga", 0.5, 0.0, 0.1069], ["Ga", 0.6667, 0.3333, 0.1069], ["Ga", 0.8333, 0.6667, 0.1069], ["Ga", 0.8333, 0.1667, 0.1069], ["N", 0.1667, 0.6667, 0.12], ["N", 0.3333, 1.0, 0.12], ["N", 0.1667, 0.1667, 0.12], ["N", 0.3333, 0.5, 0.12], ["N", 0.5, 0.8333, 0.12], ["N", 0.5, 0.3333, 0.12], ["N", 0.6667, 0.6667, 0.12], ["N", 0.8333, 1.0, 0.12], ["N", 0.6667, 0.1667, 0.12], ["N", 0.8333, 0.5, 0.12], ["N", 0.0, 0.8333, 0.12], ["N", 1.0, 0.3333, 0.12], ["Ga", 0.1667, 0.6667, 0.1603], ["Ga", 0.3333, 1.0, 0.1603], ["Ga", 0.1667, 0.1667, 0.1603], ["Ga", 0.3333, 0.5, 0.1603], ["Ga", 0.5, 0.8333, 0.1603], ["Ga", 0.5, 0.3333, 0.1603], ["Ga", 0.6667, 0.6667, 0.1603], ["Ga", 0.8333, 1.0, 0.1603], ["Ga", 0.6667, 0.1667, 0.1603], ["Ga", 0.8333, 0.5, 0.1603], ["Ga", 0.0, 0.8333, 0.1603], ["Ga", 1.0, 0.3333, 0.1603], ["N", 0.0, 0.5, 0.1735], ["N", 0.1667, 0.8333, 0.1735], ["N", 0.0, 0.0, 0.1735], ["N", 0.1667, 0.3333, 0.1735], ["N", 0.3333, 0.6667, 0.1735], ["N", 0.3333, 0.1667, 0.1735], ["N", 0.5, 0.5, 0.1735], ["N", 0.6667, 0.8333, 0.1735], ["N", 0.5, 0.0, 0.1735], ["N", 0.6667, 0.3333, 0.1735], ["N", 0.8333, 0.6667, 0.1735], ["N", 0.8333, 0.1667, 0.1735], ["Ga", 0.0, 0.5, 0.2137], ["Ga", 0.1667, 0.8333, 0.2137], ["Ga", 0.0, 0.0, 0.2137], ["Ga", 0.1667, 0.3333, 0.2137], ["Ga", 0.3333, 0.6667, 0.2137], ["Ga", 0.3333, 0.1667, 0.2137], ["Ga", 0.5, 0.5, 0.2137], ["Ga", 0.6667, 0.8333, 0.2137], ["Ga", 0.5, 0.0, 0.2137], ["Ga", 0.6667, 0.3333, 0.2137], ["Ga", 0.8333, 0.6667, 0.2137], ["Ga", 0.8333, 0.1667, 0.2137], ["N", 0.1667, 0.6667, 0.2269], ["N", 0.3333, 1.0, 0.2269], ["N", 0.1667, 0.1667, 0.2269], ["N", 0.3333, 0.5, 0.2269], ["N", 0.5, 0.8333, 0.2269], ["N", 0.5, 0.3333, 0.2269], ["N", 0.6667, 0.6667, 0.2269], ["N", 0.8333, 1.0, 0.2269], ["N", 0.6667, 0.1667, 0.2269], ["N", 0.8333, 0.5, 0.2269], ["N", 0.0, 0.8333, 0.2269], ["N", 1.0, 0.3333, 0.2269], ["H", 0.3333, 1.0, 0.2479], ["H", 0.1667, 0.1667, 0.2479], ["H", 0.3333, 0.5, 0.2479], ["H", 0.5, 0.8333, 0.2479], ["H", 0.6667, 0.6667, 0.2479], ["H", 0.6667, 0.1667, 0.2479], ["H", 0.8333, 0.5, 0.2479], ["H", 0.0, 0.8333, 0.2479], ["H", 1.0, 0.3333, 0.2479], ["Ge", 0.305, 0.326, 0.704], ["O", 0.2838, 0.785, 0.717], ["Tb", 0.2217, 0.5316, 0.9291], ["O", 0.5702, 0.9629, 0.7109], ["O", 0.6829, 0.3898, 0.709], ["O", 0.5053, 0.4885, 0.8624], ["O", 0.8672, 0.3658, 0.7523], ["O", 0.0819, 0.5232, 0.8519], ["O", 0.7883, 0.991, 0.9133], ["O", 0.7125, 0.2399, 0.9217], ["O", 0.3147, 0.4176, 0.9027], ["O", 0.3951, 0.6782, 0.6129], ["Ge", 0.4324, 0.3293, 0.8445], ["O", 0.3322, 0.2028, 0.8695], ["O", 0.1677, 0.9708, 0.8257], ["Ge", 0.2544, 0.8969, 0.9335], ["Ge", 0.652, 0.4915, 0.7324], ["Ge", 0.8137, 0.0005, 0.9483], ["O", 0.7771, 0.6241, 0.7562], ["Ge", 0.922, 0.7081, 0.9327], ["O", 0.6704, 0.3563, 0.6161], ["O", 0.1624, 0.1027, 0.774], ["O", 0.3194, 0.5904, 0.8202], ["O", 0.9221, 0.8449, 0.7907], ["O", 0.6878, 0.642, 0.7105], ["Ge", 0.2269, 0.2489, 0.8883], ["O", 0.4549, 0.4337, 0.7289], ["Ge", 0.3678, 0.8078, 0.8828], ["O", 0.1495, 0.5598, 0.7513], ["O", 0.2651, 0.114, 0.9647], ["O", 0.5742, 0.3279, 0.8305], ["O", 0.0826, 0.8499, 0.9216], ["Ge", 0.1152, 0.6735, 0.7298], ["Ge", 0.0728, 0.1132, 0.745], ["O", 0.5887, 0.2832, 0.9645], ["O", 0.1898, 0.1624, 0.7178], ["Ge", 0.4434, 0.8459, 0.7337], ["O", 0.5132, 0.6537, 0.6688], ["O", 0.9894, 0.4572, 0.9569], ["O", 0.505, 0.6599, 0.9187], ["Ge", 0.412, 0.6979, 0.648], ["O", 0.9346, 0.9417, 0.7385], ["O", 0.0714, 0.7816, 0.7491], ["O", 0.3609, 0.1373, 0.6137], ["Ge", 0.7481, 0.4729, 0.8344], ["O", 0.2321, 0.8297, 0.9659], ["O", 0.8221, 0.9681, 0.859], ["Ge", 0.9194, 0.7906, 0.7551], ["O", 0.0963, 0.2428, 0.8674], ["O", 0.0504, 0.4042, 0.7994], ["O", 0.6322, 0.9054, 0.807], ["Ge", 0.9497, 0.1355, 0.8478], ["O", 0.5637, 0.5312, 0.9638], ["Ge", 0.2599, 0.8792, 0.8265], ["O", 0.9982, 0.5737, 0.7052], ["O", 0.0118, 0.234, 0.7488], ["Ge", 0.3655, 0.5306, 0.7395], ["O", 0.5248, 0.4965, 0.6137], ["Ge", 0.8687, 0.3976, 0.9288], ["Tb", 0.8496, 0.3602, 0.7031], ["Ge", 0.5532, 0.9918, 0.7942], ["O", 0.9843, 0.3936, 0.9027], ["O", 0.6583, 0.4991, 0.6598], ["O", 0.792, 0.642, 0.8375], ["O", 0.7087, 0.1606, 0.6709], ["Ge", 0.0332, 0.3895, 0.7638], ["O", 0.3337, 0.6344, 0.8794], ["Ge", 0.1511, 0.157, 0.9496], ["O", 0.783, 0.7373, 0.924], ["O", 0.823, 0.4464, 0.8044], ["O", 0.7966, 0.1746, 0.6137], ["O", 0.6149, 0.7405, 0.8696], ["Ge", 0.0699, 0.0031, 0.8022], ["O", 0.9783, 0.0134, 0.961], ["Ge", 0.5344, 0.0105, 0.6786], ["O", 0.9164, 0.6847, 0.9677], ["Tb", 0.4659, 0.2492, 0.6491], ["O", 0.1633, 0.7194, 0.8088], ["O", 0.8323, 0.1496, 0.9628], ["O", 0.6934, 0.8479, 0.6164], ["O", 0.2443, 0.443, 0.713], ["O", 0.4771, 0.7076, 0.7402], ["O", 0.283, 0.7715, 0.9152], ["Ge", 0.1105, 0.4579, 0.6364], ["O", 0.3998, 0.0595, 0.923], ["Ge", 0.9331, 0.3901, 0.8673], ["O", 0.9951, 0.9713, 0.6153], ["O", 0.1501, 0.3486, 0.617], ["Ge", 0.8406, 0.1763, 0.6474], ["O", 0.9706, 0.3439, 0.6601], ["O", 0.3184, 0.3301, 0.8196], ["O", 0.5561, 0.5905, 0.8005], ["Ge", 0.5597, 0.1461, 0.9428], ["O", 0.836, 0.6652, 0.6125], ["O", 0.6055, 0.3641, 0.761], ["Ge", 0.6667, 0.6501, 0.6759], ["O", 0.8762, 0.048, 0.6573], ["O", 0.1696, 0.3169, 0.9603], ["Ge", 0.8465, 0.906, 0.6357], ["Ge", 0.4628, 0.5848, 0.8844], ["O", 0.0364, 0.5308, 0.6152], ["O", 0.3462, 0.3201, 0.6713], ["Ge", 0.3799, 0.4919, 0.8025], ["Ge", 0.6877, 0.9078, 0.8839], ["O", 0.4458, 0.921, 0.7649], ["O", 0.3286, 0.6229, 0.9637], ["O", 0.8192, 0.7858, 0.6617], ["O", 0.5404, 0.0043, 0.9621], ["O", 0.8632, 0.5451, 0.9174], ["Tb", 0.7139, 0.7711, 0.8213], ["O", 0.2921, 0.4445, 0.7705], ["O", 0.6775, 0.1648, 0.7866], ["O", 0.2669, 0.8466, 0.8617], ["O", 0.43, 0.9946, 0.817], ["O", 0.864, 0.2301, 0.8497], ["Ge", 0.1483, 0.5591, 0.8187], ["Ge", 0.627, 0.6728, 0.9428], ["O", 0.6853, 0.8349, 0.9633], ["O", 0.2379, 0.5804, 0.6586], ["O", 0.1374, 0.1313, 0.9145], ["O", 0.4369, 0.0891, 0.6772], ["O", 0.546, 0.9386, 0.8846], ["Ge", 0.6876, 0.5209, 0.6243], ["Ge", 0.7275, 0.3347, 0.7772], ["O", 0.4776, 0.8776, 0.654], ["O", 0.9886, 0.0897, 0.8165], ["O", 0.7977, 0.4238, 0.8652]]}, "definitions": "The barrier for holes is the channel's valence edge less the insulator's, and that for electrons is the insulator's conduction edge less the channel's. By our own rule, the glass's valence edge passes over one filled level for every 20 anions, which in oxides usually puts it 0.2 to 0.7 eV under the highest, and with nitrogen can put it further. Its conduction edge passes over up to as many empty levels that are spread over fewer than ten atoms.", "run_times": ["r²SCAN and HSE06 on the channel's crystal in our DFT code (4 atoms): 11 s on 16 vCPUs (Intel Xeon).", "melt, quench and vibrations of the glass with PET-MAD, 6 runs (112 atoms): 1,590 to 2,418 s each on 4 vCPUs (AMD EPYC, Intel Xeon).", "r²SCAN relaxation of the glass in our DFT code, 6 runs (112 atoms): 194 to 438 s each on 16 vCPUs (AMD EPYC, Intel Xeon).", "levels of the glass in our DFT code, once with HSE06 and twice with dielectric-dependent PBE0, 6 runs (112 atoms): 429 to 1,255 s each on 16 vCPUs (AMD EPYC, Intel Xeon).", "melt and quench of the insulator on the channel with PET-MAD, 10 runs (295 atoms): 761 to 1,491 s each on 16 vCPUs (AMD EPYC, Intel Xeon).", "r²SCAN relaxation of the stack in our DFT code, 10 runs (385 atoms): 508 to 1,031 s each on 16 vCPUs (AMD EPYC, Intel Xeon)."]}